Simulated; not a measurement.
{"formula": "U2TaS6", "space_group": "P2_1/c", "property": "magnetic ground state among collinear orders", "method": {"name": "r²SCAN", "program": "dft", "known_error": "On compounds of Ce, Yb and the actinides in our tests, it told rightly whether a magnet has a net moment or is an antiferromagnet in 29 of 41, and gave moments to 30 of 43 that have no magnetic order. Its competing phases and elements may have used any of our builds. Put on one zero, their energies agreed within 0.13 meV per atom in nine of ten, but about one magnetic run in fifty ended in another state."}, "notes": ["The moments are spins alone, and a site's is that within a sphere whose radius is about 0.4 of its atom's shortest bond.", "A label such as S1 counts that element's sites, in the structure's order.", "The values with spin–orbit coupling rest on a further run, with no atom moved and the spins started along c. All the others leave it out. A small change in an actinide's spin doesn't show that the coupling matters little.", "A partly filled 5f shell has several states in r²SCAN, and a calculation can end in one that is up to 0.1 eV per atom above the lowest, with another gap and another ranking of the magnetic orders.", "The moments on uranium are the spins alone, without the orbital moment, which opposes the spin and is usually as large or larger. The real moments on uranium, and their order, may be quite different, or they may vanish.", "r²SCAN puts the filled 5f levels of uranium too high and the empty ones too low, so the real gap may be much wider than r²SCAN's."], "caution": "Some of these results are doubtful; see the notes after them.", "structure": {"cell": {"a": 6.237, "b": 7.202, "c": 10.641, "beta": 124.71}, "sites": [["U", "4e", 0.2828, 0.1202, 0.7476], ["Ta", "2a", 0, 0, 0], ["S", "4e", 0.1342, 0.0325, 0.2629], ["S", "4e", 0.2114, 0.6946, 0.0605], ["S", "4e", 0.3916, 0.1657, 0.061]], "relaxed_in": "r²SCAN", "starting_structure": "a guess, made by putting other elements into a known structure and scaling its cell"}, "values": {"magnetic_order": "antiferromagnetic", "kind_of_order_is_decided_in_this_method": true, "net_moment_μB_per_formula_unit": 0.0, "site_moments_μB": {"U": [2.11, -2.11], "Ta": [0.11, -0.11], "S1": [0.04, -0.04]}, "with_spin_orbit": {"sizes_of_spin_moments_μB": {"U": 1.96}}, "without_it_on_the_same_k_points": {"sizes_of_spin_moments_μB": {"U": 2.11}}, "list_of_orders": [{"order": "the ground state's order (spins opposed in all of the U–U pairs at 4.48 Å, none at 4.72 Å, all at 4.76 Å, none at 5.07 Å, none at 5.63 Å and all at 5.75 Å)", "energy_meV_per_magnetic_atom": -1.9}, {"order": "parallel spins", "energy_meV_per_magnetic_atom": 0}, {"order": "spins opposed in all of the U–U pairs at 4.48 Å, none at 4.72 Å, none at 4.76 Å, all at 5.07 Å, all at 5.63 Å and all at 5.75 Å", "energy_meV_per_magnetic_atom": 0.9}, {"order": "spins opposed in half of the U–U pairs at 4.48 Å, all at 4.72 Å, none at 4.76 Å, half at 5.07 Å, half at 5.63 Å and half at 5.75 Å", "energy_meV_per_magnetic_atom": 1.3}]}, "ground_state": {"method": "r²SCAN", "program": "dft", "energy_above_hull_meV_per_atom": 21}, "notes_on_the_results": {"notes": ["By their coarse meshes of k-points, the list's energies can be several meV off.", "Spins are opposed in all of the U–U pairs at 4.49 Å and in none at 4.70 Å. The spins form (100) layers 2.2 to 2.9 Å apart, two up and two down. The pairs that S bridges at over 140° are U–S–U at 5.64 Å (146°), all parallel; and U–S–U at 5.74 Å (151°), all opposed.", "This is the lowest state found from 16 collinear starts. The list's distances and energies, per U, are from rougher runs with fewer k-points, on the structure relaxed from parallel spins. With the two compared states relaxed and with the full k-points, this state lies 2.5 meV per U below parallel spins. The list leaves out further states, from +1.8 up.", "The ground state's band edges weren't searched for again with spin–orbit coupling, so its gap with that may be too wide."]}}